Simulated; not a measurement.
{"material": "amorphous In₄₅Sn₄₀W₁₅ oxide", "nominal_atomic_percent": {"In": 15.38, "O": 65.81, "Sn": 13.68, "W": 5.13}, "how_its_cells_were_made": "The learned potential PET-MAD-S 1.6 cooled 6 melts of about 101 atoms (starting temperature 3500 to 3800 K) at 78 to 84 K/ps, with its pressure corrected to DFT's, to 45% of their starting temperature, and then to 300 K in a few ps. VASP, in r²SCAN+rVV10 without spin, then relaxed each glass's atoms and volume at 0 K. Springs kept the hot anions from pairing. So fast a quench leaves more disorder than a real glass has, and the composition may really crystallise or unmix.", "cell": "Number 1 of 6. One cell's values scatter about the glass's.", "atoms_in_the_cell": {"In": 16, "O": 67, "Sn": 14, "W": 5}, "structure": {"method": "A learned potential's quench, last relaxed in r²SCAN+rVV10 by our DFT code.", "cubic_cell_side_angstrom": 11.131, "positions_angstrom": {"In": [[5.15, 6.29, 2.79], [7.19, 7.69, 10.84], [10.43, 6.34, 6.45], [1.26, 5.58, 2.95], [1.54, 3.59, 6.02], [3.39, 4.23, 8.83], [3.72, 1.43, 3.75], [6.88, 6.62, 5.97], [3.16, 3.84, 0.98], [6.62, 4.6, 10.86], [8.95, 3.44, 5.68], [2.12, 9.21, 3.3], [5.02, 9.66, 5.17], [6.78, 10.99, 9.61], [1.33, 9.48, 6.92], [10.7, 7.98, 1.15]], "O": [[3.2, 3.2, 4.69], [6.94, 9.16, 1.13], [8.76, 9.44, 4.77], [5.84, 1.21, 8.42], [6.64, 8.65, 5.98], [0.93, 10.1, 8.87], [3.24, 5.69, 2.02], [10.08, 2.36, 0.0], [6.96, 6.96, 3.6], [10.72, 4.26, 6.38], [3.3, 1.9, 1.77], [4.06, 8.11, 1.96], [3.04, 7.96, 7.68], [0.86, 7.63, 6.12], [0.83, 1.98, 4.65], [9.4, 1.3, 5.07], [6.09, 9.8, 3.39], [7.88, 5.98, 9.71], [4.63, 2.85, 7.0], [8.25, 4.62, 1.43], [3.21, 5.1, 6.9], [1.66, 5.47, 4.91], [3.32, 0.45, 9.1], [8.78, 5.76, 5.23], [5.42, 0.18, 0.24], [7.41, 2.91, 9.87], [7.87, 1.87, 1.6], [1.18, 3.93, 1.65], [8.04, 3.61, 3.79], [9.8, 4.28, 9.31], [4.76, 9.91, 7.46], [10.84, 10.11, 0.76], [3.07, 8.72, 5.11], [0.51, 10.45, 4.04], [9.33, 7.74, 10.69], [8.67, 7.57, 7.15], [10.53, 1.76, 2.38], [1.44, 8.0, 0.02], [2.85, 5.4, 10.5], [5.44, 4.55, 9.12], [3.66, 10.56, 3.14], [6.38, 8.96, 9.37], [3.05, 10.25, 0.63], [7.8, 10.54, 7.59], [4.63, 0.53, 5.45], [1.41, 0.95, 10.68], [4.55, 6.35, 4.99], [6.5, 4.57, 6.36], [5.51, 6.93, 7.8], [1.98, 2.89, 7.96], [10.66, 5.65, 0.31], [5.58, 4.34, 3.59], [8.67, 0.39, 10.22], [3.69, 2.85, 10.39], [5.77, 6.36, 0.64], [2.12, 0.31, 6.81], [10.61, 1.5, 8.15], [10.37, 4.9, 3.07], [5.85, 1.64, 3.36], [0.98, 7.64, 2.69], [8.21, 2.67, 7.41], [9.06, 10.72, 2.6], [4.06, 8.21, 10.12], [5.64, 3.5, 1.23], [10.32, 9.75, 6.83], [9.15, 7.56, 2.47], [10.83, 6.63, 8.56]], "Sn": [[9.21, 2.28, 9.24], [1.32, 1.07, 8.61], [8.54, 5.71, 3.19], [3.21, 7.05, 0.37], [1.35, 10.0, 10.76], [3.53, 1.01, 11.07], [9.45, 0.58, 0.93], [4.16, 0.83, 7.33], [2.76, 6.84, 5.94], [10.34, 3.81, 1.34], [4.69, 4.3, 5.46], [6.38, 3.16, 8.06], [5.0, 9.9, 1.65], [7.91, 9.1, 2.99]], "W": [[4.74, 8.35, 8.43], [9.78, 6.0, 9.84], [10.74, 0.89, 3.99], [8.61, 9.34, 6.59], [6.76, 2.9, 2.56]]}}, "density": {"method": "The volume that VASP's r²SCAN+rVV10 gave after the learned potential's quench.", "known_error": "It was 4% from the measured density (root mean square) in 45 oxide glasses and dense films.", "g_per_cm3": 6.61}, "thermal_conductivity": {"method": "Calculated by the harmonic theory of Allen and Feldman, in r²SCAN+rVV10 without spin, by our plane-wave PAW DFT code. That relaxed the cell's atoms again at its volume, to 0.003 eV/Å, and found its force constants by perturbation theory, at 500 eV and Γ. They were interpolated to 4×4×4 wavevectors, with the long-ranged forces of the Born charges. A mode's diffusivity sums its couplings to the others by the heat flux, and we gave that sum's delta function a Gaussian's standard deviation of 1 meV, which is four spacings of the lower half of the modes. The modes have Bose–Einstein statistics, and the structure is frozen at every temperature. Anharmonicity, the long free paths of sound waves, any electrons' heat and a film's interfaces are left out.", "known_error": "It usually reads low, and it failed its check on films. For about 55 bulk oxide glasses at room temperature, it gave a median 0.8 of the measured value, and 0.65 to 1.1 for eight in ten. About a quarter of those were measured as diffusivities, which we multiplied by our own heat capacities. For 19 oxide and nitride films the median was 0.8 too, but that range was 0.5 to 1.6, and it predicted the changes between one laboratory's films no better than assuming none. In–Zn and In–Ga–Zn oxides read 0.45 to 0.75, and no oxide of Hf or Zr could be checked. Other temperatures are nearly unchecked, and the cold values can be much lower still, as Si₃N₄'s was at 100 K.", "cautions": ["Some of these results are doubtful; see the notes after them."], "at_300_k_w_per_m_k": 0.665, "along_x_y_and_z_at_300_k_w_per_m_k": [0.658, 0.685, 0.65], "by_temperature_w_per_m_k": {"100 K": 0.384, "150 K": 0.496, "200 K": 0.573, "250 K": 0.627, "300 K": 0.665, "400 K": 0.712, "500 K": 0.739, "600 K": 0.754}, "notes_on_the_results": {"cautions": ["In this cell, some interpolated modes away from Γ are imaginary, and are left out."]}}, "dielectric_response": {"method": "Perturbation theory in r²SCAN+rVV10 by our DFT code, on a shifted 2×2×2 mesh, with the ions' part from the harmonic modes at Γ. One soft mode can dominate that part in a cell.", "known_error": "These weren't themselves checked against measurements. In 356 oxide cells both constants were a median 2% above those of a method in VASP, whose static constant erred by about 25% against measured oxides. That one was 1.6 to 1.8 times too high for five of nine films with much La or Zr, and only 0.4 to 0.6 of the four highest measured constants, those of Nb₂O₅, SrTa₂O₆, LaLuO₃ and a bismuth borate.", "electronic_dielectric_constant": 4.13, "static_dielectric_constant": 16.9, "mean_born_charges_e": {"In": 3.41, "O": -2.06, "Sn": 4.11, "W": 5.22}}, "run_times": ["r²SCAN+rVV10 relaxation, perturbation theory with a field and Allen–Feldman sums in our DFT code (102 atoms): 754 s on 16 vCPUs (AMD EPYC)."]}